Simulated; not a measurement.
{"formula": "Ba2GdMoO6", "space_group": "C2/m", "property": "infrared spectrum", "method": {"name": "r²SCAN+U (U = 2.7 eV on Mo), from the harmonic vibrations at Γ and the Born charges, with those charges from Berry phases, and with the electronic permittivity in HSE06", "program": "dft", "known_error": "In our tests of r²SCAN on 200 measured infrared and Raman lines of 41 crystals, half of the frequencies were within 1.6% and nine in ten within 7%, soft ones worst, but no intensity was compared with a measurement; none of those tests was on a magnet."}, "notes": ["In our tests HSE06's electronic permittivity was 5% below the measured one in MnO, and 7 to 25% below PBEsol+U's in four oxides.", "By symmetry, the optical modes are 6Ag + 6Bg, seen in Raman spectra alone; and 5Au + 10Bu, seen in infrared spectra alone.", "Only a few kinds of bond are examined in naming a mode's motion, so it may also stretch others.", "The magnetic order has less symmetry than the atoms, and the modes are averaged over its domains, so any splitting that it causes is left out.", "The lines are at their harmonic, transverse frequencies. Stability away from Γ wasn't calculated. Intensities are areas, averaged over directions and for a mole of the formula as it's written. A relative one has the largest as 100, and is null where symmetry forbids the line. Brackets give the direction of the field that is absorbed. Only the main shares of the kinetic energy are given.", "The remaining notes are on the crystal's structure and ground state.", "The gap in r²SCAN+U may be too narrow, but a U on Mo or W can also open a gap in a crystal that is really a metal.", "r²SCAN+U can choose the wrong magnetic order, or give one to a crystal that really has none."], "caution": "Some of these results are doubtful; see the notes after them.", "values": {"infrared_active_lines": 15, "strongest_line_cm-1": 533, "its_intensity_km_per_mol": 2360, "total_intensity_km_per_mol": 13290, "highest_polar_longitudinal_frequency_cm-1": 744, "lines": [{"frequency_cm-1": 21, "symmetry": "Bg", "relative_intensity": null, "raman_active": true, "kinetic_energy": "O 93%", "motion": "turns MoO₆ groups"}, {"frequency_cm-1": 64, "symmetry": "Bg", "relative_intensity": null, "raman_active": true, "kinetic_energy": "O 90%", "motion": "turns MoO₆ groups"}, {"frequency_cm-1": 95, "symmetry": "Bu (⊥ b)", "relative_intensity": 25, "raman_active": false, "kinetic_energy": "Ba 52%, O 29%"}, {"frequency_cm-1": 101, "symmetry": "Bg", "relative_intensity": null, "raman_active": true, "kinetic_energy": "Ba 90%"}, {"frequency_cm-1": 103, "symmetry": "Bg", "relative_intensity": null, "raman_active": true, "kinetic_energy": "Ba 91%"}, {"frequency_cm-1": 105, "symmetry": "Ag", "relative_intensity": null, "raman_active": true, "kinetic_energy": "Ba 98%"}, {"frequency_cm-1": 107, "symmetry": "Bu (⊥ b)", "relative_intensity": 15, "raman_active": false, "kinetic_energy": "Ba 55%, O 21%"}, {"frequency_cm-1": 118, "symmetry": "Au (∥ b)", "relative_intensity": 13, "raman_active": false, "kinetic_energy": "Ba 55%, O 18%, Gd 17%"}, {"frequency_cm-1": 132, "symmetry": "Ag", "relative_intensity": null, "raman_active": true, "kinetic_energy": "O 99%", "motion": "turns MoO₆ groups"}, {"frequency_cm-1": 153, "symmetry": "Bu (⊥ b)", "relative_intensity": 43, "raman_active": false, "kinetic_energy": "Gd 48%, O 46%"}, {"frequency_cm-1": 164, "symmetry": "Bu (⊥ b)", "relative_intensity": 56, "raman_active": false, "kinetic_energy": "O 55%, Gd 42%"}, {"frequency_cm-1": 167, "symmetry": "Au (∥ b)", "relative_intensity": 53, "raman_active": false, "kinetic_energy": "O 61%, Gd 38%"}, {"frequency_cm-1": 196, "symmetry": "Bu (⊥ b)", "relative_intensity": 2, "raman_active": false, "kinetic_energy": "O 98%", "motion": "bends MoO₆ groups"}, {"frequency_cm-1": 217, "symmetry": "Bu (⊥ b)", "relative_intensity": 4, "raman_active": false, "kinetic_energy": "O 64%, Gd 22%", "motion": "bends MoO₆ groups"}, {"frequency_cm-1": 226, "symmetry": "Au (∥ b)", "relative_intensity": 0, "raman_active": false, "kinetic_energy": "O 62%, Mo 21%, Gd 17%", "motion": "bends MoO₆ groups"}, {"frequency_cm-1": 306, "symmetry": "Bu (⊥ b)", "relative_intensity": 28, "raman_active": false, "kinetic_energy": "Mo 64%, O 26%", "motion": "bends MoO₆ groups"}, {"frequency_cm-1": 317, "symmetry": "Bg", "relative_intensity": null, "raman_active": true, "kinetic_energy": "O 99%", "motion": "bends MoO₆ groups"}, {"frequency_cm-1": 320, "symmetry": "Bu (⊥ b)", "relative_intensity": 40, "raman_active": false, "kinetic_energy": "Mo 56%, O 41%", "motion": "bends MoO₆ groups"}, {"frequency_cm-1": 321, "symmetry": "Ag", "relative_intensity": null, "raman_active": true, "kinetic_energy": "O 99%", "motion": "bends MoO₆ groups"}, {"frequency_cm-1": 323, "symmetry": "Au (∥ b)", "relative_intensity": 40, "raman_active": false, "kinetic_energy": "Mo 51%, O 46%", "motion": "bends MoO₆ groups"}, {"frequency_cm-1": 340, "symmetry": "Bg", "relative_intensity": null, "raman_active": true, "kinetic_energy": "O 99%", "motion": "bends MoO₆ groups"}, {"frequency_cm-1": 480, "symmetry": "Bu (⊥ b)", "relative_intensity": 72, "raman_active": false, "kinetic_energy": "O 98%", "motion": "stretches Mo–O antisymmetrically"}, {"frequency_cm-1": 485, "symmetry": "Au (∥ b)", "relative_intensity": 73, "raman_active": false, "kinetic_energy": "O 98%", "motion": "stretches Mo–O antisymmetrically"}, {"frequency_cm-1": 533, "symmetry": "Bu (⊥ b)", "relative_intensity": 100, "raman_active": false, "kinetic_energy": "O 93%", "motion": "stretches Mo–O antisymmetrically"}, {"frequency_cm-1": 537, "symmetry": "Ag", "relative_intensity": null, "raman_active": true, "kinetic_energy": "O 100%", "motion": "stretches Mo–O antisymmetrically"}, {"frequency_cm-1": 552, "symmetry": "Ag", "relative_intensity": null, "raman_active": true, "kinetic_energy": "O 100%", "motion": "stretches Mo–O antisymmetrically"}, {"frequency_cm-1": 788, "symmetry": "Ag", "relative_intensity": null, "raman_active": true, "kinetic_energy": "O 100%", "motion": "stretches Mo–O symmetrically"}]}, "structure": {"cell": {"a": 8.336, "b": 8.566, "c": 5.948, "beta": 134.45}, "sites": [["Ba", "4g", 0, 0.2516, 0], ["Gd", "2c", 0, 0, 0.5], ["Mo", "2d", 0, 0.5, 0.5], ["O", "4h", 0, 0.2642, 0.5], ["O", "4i", 0.2419, 0, 0.438], ["O", "4i", 0.2963, 0, 0.0289]], "relaxed_in": "r²SCAN+U (U = 2.7 eV on Mo)", "starting_structure": "a calculated one from the Materials Project"}, "ground_state": {"method": "r²SCAN+U", "program": "dft", "energy_above_hull_meV_per_atom": 0, "magnetic_order": "antiferromagnetic"}, "notes_on_the_results": {"notes": ["The Born charges, as means over directions and each element's atoms, are 2.73 for Ba, 5.01 for Gd, 6.68 for Mo and −2.86 for O. A line's dipole needn't follow from the mean Born charges, since their principal values run from −5.09 to −1.77 for O.", "The lowest vibration at Γ, at 21 cm⁻¹, is too near zero to tell whether the crystal would distort.", "The remaining notes are on the crystal's structure and ground state.", "The crystal's relaxation began in space group P-1 with 10 atoms in the primitive cell, and ended within 0.03 Å of the higher symmetry of space group C2/m."]}, "run_times": {"this_property": ["r²SCAN+U finite-difference Γ-point phonons with their ground state (20 atoms, 72 k-points, spin-polarised): 27 min on 16 vCPUs (Intel Xeon).", "r²SCAN+U single point with Berry-phase polarisation, 31 runs (20 atoms, 245 k-points, spin-polarised): 46 s to 4.2 min each on 16 vCPUs, summing to 69 min.", "HSE06 single point (20 atoms, 36 k-points, spin-polarised): 29 min on 16 vCPUs (Intel Xeon).", "HSE06 DFPT permittivity and Born charges with their ground state (20 atoms, 36 k-points, further k-points of its own for the field's response, spin-polarised): 25 min on 32 vCPUs (Intel Xeon).", "Together these used 47 vCPU-hours."]}}